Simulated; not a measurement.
{"formula": "La3Al", "space_group": "P6_3/mmc", "property": "orbital make-up of the electronic states", "method": {"name": "r²SCAN, with Löwdin's projections of the states", "program": "our DFT code", "known_error": "In our tests on 61 crystals, our DFT code and VASP agreed within 0.05 eV on a centre and 1 point on a share nine times in ten, but another choice of orbitals often changes a share by 10 to 60% of itself, and typically moves a centre by 0.1 eV, or by 0.3 for an early metal's d and 0.7 for a metal's p."}, "notes": ["Our DFT code projects the states on free atoms' orbitals, made orthogonal by Löwdin's method, and our own script averages over energy, so counts and shares are approximate.", "A shell's centre is the mean energy of the middle 80% of its filled states, over all its element's atoms, and its marks are the means around their 10% and 90% points. Its count includes its share of the bonds, so a formally empty shell has one too.", "Energies are from the Fermi level, and states are counted down to −12 eV, or −17 for La 5d and Al 3p. A shell may have gaps between its marks, so its centre is a mean and needn't be a level. Weight in a distant band can pull a mark far out, and the centre too.", "Densities of states are of both spins, and are converged to about 5%, except beside narrow peaks and in dips. Those at the Fermi level are averaged over about 0.1 eV, so beside a steep edge they take in its tail.", "The rest of the states lies in shells that aren't named, such as most elements' outer s, or in no orbital, as between the atoms. Most metals' empty p shells aren't projected on, so their neighbours' counts and shares take in part of that weight.", "The d shell of La is wide enough to take in part of the neighbours' states, so its weight in the filled states and at the Fermi level can be too high.", "The f shell of La is empty in the free atom, so its count is mixed in from other states, and its weight in the filled states and at the Fermi level depends much on the projection."], "caution": "The crystal's structure or ground state is in some doubt; see the notes after the results.", "structure": {"cell": {"a": 7.25, "c": 5.439}, "sites": [["La", "6h", 0.8175, 0.635, 0.25], ["Al", "2c", "1/3", "2/3", 0.25]], "relaxed_in": "r²SCAN", "starting_structure": "a calculated one from the Materials Project"}, "values": {"filled_shells": {"La 5d": {"electrons_per_atom": 2.3, "centre_eV": -1.18, "lower_mark_eV": -3.5, "upper_mark_eV": -0.2}, "La 4f": {"electrons_per_atom": 0.1, "centre_eV": -0.82, "lower_mark_eV": -2.3, "upper_mark_eV": -0.1}, "Al 3p": {"electrons_per_atom": 2.0, "centre_eV": -1.34, "lower_mark_eV": -2.1, "upper_mark_eV": -0.5}}, "states_at_the_fermi_level_per_eV_per_atom": 1.15, "mean_states_per_eV_per_atom_in_ranges_from_the_fermi_level": {"−1.5 to 0 eV": 1.19, "−0.3 to 0 eV": 0.95, "0 to 0.3 eV": 1.14, "0 to 1.5 eV": 1.31}, "shares_at_the_fermi_level_percent": {"La 5d": 73, "La 4f": 10, "Al 3p": 7, "the rest": 10}, "states_at_the_fermi_level_per_eV_per_atom_of_its_element": {"La 5d": 1.12, "La 4f": 0.15, "Al 3p": 0.32}}, "ground_state": {"method": "r²SCAN", "program": "our DFT code", "energy_above_hull_meV_per_atom": 0, "magnetic_order": "none"}, "notes_on_the_results": {"notes": ["Within 1.5 eV of the Fermi level the density of states, per eV and atom and averaged over about 0.1 eV, is highest (2.20) at the upper end of that range. Within 1.5 eV of the Fermi level it is lowest (0.78) at +0.70 eV.", "The remaining notes are on the crystal's structure and ground state.", "Learned potentials relaxed some other structures of this formula and put them higher, and DFT didn't calculate them, so one may still be lower."]}, "run_times": {"this_property": ["Our DFT code, r²SCAN single point with density of states (8 atoms, 252 k-points, 1,452-point k-mesh for the density of states): 10 s on 16 vCPUs (AMD EPYC)."]}}